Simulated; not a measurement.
{"material": "amorphous Ti₀.₇Ga₀.₃O₁.₈₅ on monolayer MoTe₂", "family": "amorphous insulators on monolayer channels", "design": {"channel": "MoTe2", "host": "Ti", "guest": "Ga", "share": 0.3, "nitrogen": 0}, "what": "one periodic stack of amorphous Ti₀.₇Ga₀.₃O₁.₈₅ and monolayer MoTe₂, with two interfaces", "formula": "Ga16Mo12Ti37H8O102Te24", "method": "A stack is periodic, with one perfect trigonal prismatic sheet of 12 formula units between the two faces of a film of the insulator. The film was melted and quenched alone by the learned potential PET-MAD, with every mass set to 25 u, and four hydrogens on each face, which extra anions balance (two H₂O in an oxide). Restraints kept it within 21 Å, the anions apart, and each hydrogen on an anion near its face. That potential, with D3's dispersion, laid the sheet on the film and set the stack's height. Then r²SCAN+rVV10 relaxed its atoms for up to about eight steps at Γ, and r²SCAN at one other k-point lined up the sheet and the film's middle by the potentials at their atoms. The insulator's edges are medians over 6 cells of the glass alone, which PET-MAD quenched and r²SCAN relaxed. They are from PBE0 with 1/ε∞ of exact exchange, in one snapshot of PET-MAD's zero-point and 300 K vibrations. The sheet is cut from the 2H crystal, as r²SCAN+rVV10 relaxes that. Its edges are the free sheet's in HSE06, each moved as spin–orbit coupling moves r²SCAN's. The code is our DFT code, but for the crystal, the spin–orbit shifts and the glass's ε∞, which are VASP's.", "check_against_measurements": {"summary": "This method failed its check, against 20 barriers for holes by photoemission on MoS₂ and WS₂ of one or more layers. A change of insulator was 1.31 eV off (root mean square), where 0.5 was allowed and predicting no change gives 1.28. The values were 1.0 eV off, and the worst, one each of TiO₂ and ZnO, 2.5 eV. Three changes of channel on silica were 0.95 eV off, against 0.57. Six conduction edges by internal photoemission were from 0.4 eV too low to 1.4 eV too high. These figures are from before hydrogen was tethered to the anions in the melt. The channel's gap, which the barrier for electrons subtracts, is unchecked, as are the density, the permittivity and the bonds.", "properties": {}}, "caveats": ["The barriers rest on the dipoles of the film's faces, which the potential and the assumed amount of hydrogen set, and the standard errors leave that out. The potential feels no long-range field, and nothing keeps a film unpolarised. So a stack's barriers are for the film's middle, between faces whose own can differ by 2 eV. An insulator that is grown on a sheet may meet it quite differently, and its screening of the sheet's gap isn't included.", "A stack has a gap if r²SCAN gives it over 0.3 eV at its one k-point. The others are averaged in, and the mean is unsound if they are the majority.", "By our own rule, a cell is partly crystallised if its cations' strongest Bragg peak is over half a perfect crystal's. Glassy ones have 0.15 to 0.4 of it, and some lie between.", "The hybrid's gaps of these glasses can miss those of real films by about 2 eV either way. Silica's is 9.9 eV against a measured 8.9 (Afanas'ev and Stesmans, 2000).", "The quick quench leaves defects in some films, such as molecules of water, or silicon with under four anions."], "this_stack": {"electron_barrier_ev": 0.871, "hole_barrier_ev": 2.775, "r2scan_gap_at_one_k_point_ev": 1.138}, "mean_of_all_stacks": {"electron_barrier_ev": 0.142, "hole_barrier_ev": 3.504, "percent_with_a_gap": 100.0}, "partly_crystallised": false, "strongest_bragg_peak_of_the_cations": 0.17, "closest_pair_across_without_hydrogen": {"atoms": "Te–O", "angstrom": 3.02}, "hydrogens_on_no_anion": 0, "oxygens_with_two_or_more_hydrogens": 1, "quench_ps": 15.0, "structure_from_learned_potential": {"lattice_angstrom": [[12.271, 0.0, 0.0], [-6.135, 10.627, 0.0], [0.0, 0.0, 24.403]], "sites_fractional": [["Mo", 0.1617, 0.6602, 0.0575], ["Te", 0.8265, 0.327, 0.9838], ["Te", 0.8289, 0.3263, 0.1311], ["Mo", 0.3282, 0.9949, 0.0574], ["Te", 0.9948, 0.6593, 0.9839], ["Te", 0.9974, 0.6611, 0.1322], ["Mo", 0.1613, 0.1594, 0.0567], ["Te", 0.8253, 0.8226, 0.9863], ["Te", 0.8313, 0.8272, 0.1309], ["Mo", 0.3273, 0.4913, 0.0572], ["Te", 0.9922, 0.1577, 0.9831], ["Te", 0.9954, 0.1604, 0.1304], ["Mo", 0.494, 0.8258, 0.0575], ["Te", 0.1617, 0.4933, 0.9831], ["Te", 0.1604, 0.4913, 0.13], ["Mo", 0.4947, 0.3263, 0.0582], ["Te", 0.1617, 0.9923, 0.9835], ["Te", 0.1628, 0.9952, 0.1313], ["Mo", 0.6604, 0.6575, 0.0597], ["Te", 0.3292, 0.326, 0.9834], ["Te", 0.327, 0.3253, 0.1314], ["Mo", 0.8274, 0.9928, 0.0579], ["Te", 0.4963, 0.6581, 0.9851], ["Te", 0.4909, 0.6574, 0.131], ["Mo", 0.6609, 0.1606, 0.058], ["Te", 0.328, 0.827, 0.9841], ["Te", 0.3282, 0.8291, 0.1301], ["Mo", 0.8289, 0.4939, 0.0586], ["Te", 0.4952, 0.1605, 0.9839], ["Te", 0.4941, 0.1599, 0.132], ["Mo", 0.9973, 0.8267, 0.0579], ["Te", 0.6617, 0.4935, 0.9851], ["Te", 0.661, 0.4913, 0.133], ["Mo", 0.9938, 0.3259, 0.0565], ["Te", 0.6596, 0.9927, 0.9847], ["Te", 0.6607, 0.9933, 0.1309], ["O", 0.6663, 0.4559, 0.4342], ["O", 0.3925, 0.5174, 0.7404], ["Ti", 0.6428, 0.7383, 0.3259], ["O", 0.038, 0.8243, 0.4855], ["Ga", 0.2253, 0.4195, 0.3939], ["Ga", 0.6498, 0.0024, 0.4468], ["O", 0.2368, 0.5476, 0.3426], ["Ti", 0.8612, 0.5577, 0.4422], ["O", 0.6046, 0.4799, 0.8038], ["O", 0.254, 0.2853, 0.4402], ["O", 0.2312, 0.4192, 0.6522], ["O", 0.6454, 0.339, 0.3466], ["Ga", 0.0202, 0.5248, 0.5885], ["Ti", 0.6703, 0.5116, 0.3661], ["O", 0.0304, 0.6068, 0.4398], ["Ti", 0.0965, 0.4424, 0.6908], ["O", 0.4879, 0.0883, 0.3044], ["Ti", 0.8324, 0.2929, 0.7928], ["O", 0.8906, 0.0896, 0.5864], ["O", 0.8024, 0.4556, 0.7677], ["O", 0.9082, 0.9866, 0.7767], ["Ga", 0.1983, 0.7484, 0.2661], ["O", 0.4407, 0.2901, 0.2708], ["O", 0.0735, 0.8777, 0.3737], ["Ga", 0.9761, 0.385, 0.4726], ["O", 0.9672, 0.1318, 0.6947], ["Ti", 0.3569, 0.0461, 0.4482], ["O", 0.1153, 0.3374, 0.7472], ["O", 0.4131, 0.7575, 0.7003], ["Ga", 0.2036, 0.1824, 0.5084], ["Ti", 0.7892, 0.0224, 0.7348], ["O", 0.8473, 0.4271, 0.5544], ["O", 0.2747, 0.6735, 0.2368], ["O", 0.5044, 0.1339, 0.6006], ["Ti", 0.1978, 0.4394, 0.5737], ["O", 0.6576, 0.6007, 0.293], ["Ti", 0.9027, 0.0435, 0.8453], ["O", 0.6336, 0.1242, 0.4085], ["Ti", 0.8912, 0.1894, 0.6365], ["Ti", 0.4983, 0.0777, 0.7886], ["O", 0.9823, 0.6567, 0.5828], ["O", 0.661, 0.6384, 0.7027], ["Ti", 0.6413, 0.6387, 0.7792], ["O", 0.8867, 0.8301, 0.5875], ["O", 0.8805, 0.2313, 0.5055], ["Ti", 0.2854, 0.0965, 0.7417], ["O", 0.1152, 0.0176, 0.7602], ["O", 0.3256, 0.1698, 0.5556], ["Ga", 0.0995, 0.3653, 0.8203], ["Ti", 0.6535, 0.2776, 0.4202], ["O", 0.0615, 0.1964, 0.8305], ["O", 0.5712, 0.9645, 0.6267], ["O", 0.9901, 0.5157, 0.6657], ["O", 0.6696, 0.8057, 0.2349], ["O", 0.4677, 0.2012, 0.4151], ["O", 0.3329, 0.8799, 0.6106], ["O", 0.5081, 0.3819, 0.7071], ["O", 0.1988, 0.5786, 0.7276], ["O", 0.6646, 0.2994, 0.6934], ["O", 0.841, 0.6036, 0.3738], ["O", 0.2165, 0.0628, 0.4523], ["Ga", 0.3791, 0.3838, 0.3006], ["Ti", 0.2165, 0.9252, 0.3409], ["O", 0.5469, 0.7323, 0.6183], ["Ga", 0.3502, 0.6336, 0.7712], ["O", 0.819, 0.0647, 0.4311], ["O", 0.1875, 0.7857, 0.7032], ["O", 0.6182, 0.258, 0.5014], ["O", 0.6817, 0.624, 0.5962], ["O", 0.4755, 0.3855, 0.5065], ["O", 0.5388, 0.9906, 0.8341], ["Ti", 0.833, 0.4393, 0.6974], ["Ga", 0.7432, 0.2351, 0.5358], ["O", 0.6341, 0.0502, 0.5182], ["O", 0.6549, 0.239, 0.8041], ["O", 0.757, 0.2184, 0.6097], ["O", 0.0879, 0.4783, 0.5289], ["Ga", 0.433, 0.4165, 0.4403], ["O", 0.283, 0.1063, 0.3411], ["O", 0.0522, 0.7738, 0.7993], ["O", 0.9599, 0.3741, 0.8403], ["O", 0.3558, 0.5595, 0.5431], ["O", 0.0357, 0.0684, 0.3827], ["Ti", 0.3105, 0.0253, 0.6011], ["O", 0.7907, 0.5416, 0.6548], ["Ti", 0.6034, 0.3522, 0.767], ["O", 0.858, 0.855, 0.427], ["Ti", 0.35, 0.401, 0.6923], ["O", 0.4436, 0.2075, 0.7799], ["O", 0.3763, 0.5299, 0.4302], ["O", 0.1809, 0.3014, 0.546], ["O", 0.4643, 0.7835, 0.8888], ["Ti", 0.1586, 0.6182, 0.3978], ["Ti", 0.0786, 0.1614, 0.7493], ["O", 0.6226, 0.3945, 0.5917], ["Ti", 0.6126, 0.4906, 0.6548], ["O", 0.6293, 0.9068, 0.7523], ["Ti", 0.4825, 0.9468, 0.5572], ["O", 0.4947, 0.7345, 0.3147], ["O", 0.7676, 0.9014, 0.3258], ["Ti", 0.574, 0.8486, 0.6711], ["Ga", 0.2015, 0.1747, 0.3792], ["Ti", 0.345, 0.6142, 0.2868], ["O", 0.2939, 0.6891, 0.4402], ["O", 0.6468, 0.6636, 0.3895], ["O", 0.5195, 0.0525, 0.7189], ["O", 0.4737, 0.4073, 0.3664], ["O", 0.832, 0.3864, 0.4403], ["Ga", 0.8676, 0.9888, 0.3816], ["O", 0.7369, 0.9359, 0.866], ["Ti", 0.7964, 0.776, 0.6522], ["O", 0.3068, 0.0711, 0.6724], ["O", 0.0868, 0.4286, 0.4153], ["O", 0.307, 0.7406, 0.81], ["Ti", 0.0081, 0.8096, 0.5591], ["O", 0.9106, 0.3382, 0.7254], ["O", 0.3251, 0.9328, 0.3971], ["Ti", 0.5208, 0.6066, 0.5741], ["O", 0.8175, 0.6168, 0.505], ["O", 0.7627, 0.9072, 0.5133], ["Ti", 0.5813, 0.8656, 0.8346], ["O", 0.7987, 0.7413, 0.7995], ["O", 0.7528, 0.8937, 0.6748], ["O", 0.0196, 0.3462, 0.6191], ["O", 0.3783, 0.5014, 0.2568], ["O", 0.1469, 0.9394, 0.5873], ["Ga", 0.9607, 0.8523, 0.7674], ["O", 0.2033, 0.8938, 0.2646], ["O", 0.3126, 0.979, 0.7857], ["O", 0.1693, 0.7244, 0.3397], ["O", 0.2501, 0.2348, 0.7263], ["Ti", 0.5059, 0.2802, 0.5455], ["Ti", 0.2718, 0.7393, 0.6608], ["Ti", 0.6124, 0.1421, 0.6577], ["Ti", 0.4244, 0.6838, 0.4756], ["Ga", 0.6975, 0.7792, 0.4596], ["O", 0.825, 0.1358, 0.7981], ["O", 0.1918, 0.5973, 0.617], ["O", 0.9713, 0.9551, 0.8773], ["O", 0.7505, 0.115, 0.691], ["Ti", 0.7954, 0.5399, 0.5707], ["O", 0.4554, 0.469, 0.6256], ["Ti", 0.8834, 0.0635, 0.5113], ["O", 0.4438, 0.8026, 0.5283], ["O", 0.2247, 0.3139, 0.3369], ["O", 0.5734, 0.8283, 0.4356], ["O", 0.5337, 0.6997, 0.8028], ["O", 0.2546, 0.5015, 0.8362], ["O", 0.3812, 0.9966, 0.5154], ["Ti", 0.4703, 0.2182, 0.3289], ["O", 0.0305, 0.0591, 0.4967], ["Ti", 0.0314, 0.9302, 0.4381], ["Ga", 0.2191, 0.8052, 0.777], ["O", 0.9216, 0.8083, 0.6958], ["O", 0.5692, 0.6549, 0.5003], ["H", 0.5329, 0.0637, 0.3296], ["H", 0.6589, 0.5863, 0.2543], ["H", 0.7416, 0.8838, 0.2475], ["H", 0.6026, 0.8254, 0.2335], ["H", 0.9918, 0.6848, 0.8019], ["H", 0.3869, 0.7683, 0.8689], ["H", 0.9124, 0.866, 0.8807], ["H", 0.2481, 0.5558, 0.8631]]}, "structure_after_r2scan": {"lattice_angstrom": [[12.271, 0.0, 0.0], [-6.135, 10.627, 0.0], [0.0, 0.0, 24.403]], "sites_fractional": [["Mo", 0.12, 0.6319, 0.052], ["Te", 0.787, 0.3014, 0.9793], ["Te", 0.792, 0.303, 0.1254], ["Mo", 0.2919, 0.974, 0.0521], ["Te", 0.9567, 0.6335, 0.9771], ["Te", 0.9586, 0.6361, 0.1267], ["Mo", 0.1207, 0.1318, 0.0506], ["Te", 0.7891, 0.7984, 0.9806], ["Te", 0.7955, 0.8022, 0.1232], ["Mo", 0.2896, 0.4685, 0.0527], ["Te", 0.9535, 0.1316, 0.9762], ["Te", 0.9571, 0.1348, 0.1251], ["Mo", 0.4572, 0.8, 0.053], ["Te", 0.1245, 0.4679, 0.9782], ["Te", 0.121, 0.4657, 0.1257], ["Mo", 0.4592, 0.3012, 0.053], ["Te", 0.1273, 0.969, 0.9768], ["Te", 0.1246, 0.9702, 0.126], ["Mo", 0.6205, 0.6309, 0.0533], ["Te", 0.2919, 0.3021, 0.979], ["Te", 0.288, 0.2989, 0.1252], ["Mo", 0.79, 0.9702, 0.0519], ["Te", 0.4566, 0.6335, 0.979], ["Te", 0.4553, 0.6333, 0.1267], ["Mo", 0.6206, 0.135, 0.0539], ["Te", 0.2902, 0.8022, 0.9799], ["Te", 0.2879, 0.8035, 0.124], ["Mo", 0.7908, 0.4716, 0.0527], ["Te", 0.4589, 0.137, 0.9779], ["Te", 0.4559, 0.1357, 0.1283], ["Mo", 0.9637, 0.802, 0.0512], ["Te", 0.6231, 0.468, 0.9785], ["Te", 0.6234, 0.4679, 0.1276], ["Mo", 0.9568, 0.2999, 0.0508], ["Te", 0.6211, 0.9697, 0.9807], ["Te", 0.6233, 0.9679, 0.1267], ["O", 0.6747, 0.4539, 0.4342], ["O", 0.4057, 0.5336, 0.7411], ["Ti", 0.6477, 0.7366, 0.3258], ["O", 0.0458, 0.8275, 0.4887], ["Ga", 0.2326, 0.4213, 0.3942], ["Ga", 0.6563, 0.0013, 0.4461], ["O", 0.2417, 0.5458, 0.3427], ["Ti", 0.8673, 0.5564, 0.4427], ["O", 0.5882, 0.4922, 0.8147], ["O", 0.2618, 0.2866, 0.4434], ["O", 0.2416, 0.4319, 0.6551], ["O", 0.6524, 0.3372, 0.3467], ["Ga", 0.0289, 0.5307, 0.5882], ["Ti", 0.6777, 0.5138, 0.3666], ["O", 0.0372, 0.6053, 0.4396], ["Ti", 0.0993, 0.4494, 0.694], ["O", 0.49, 0.0815, 0.3077], ["Ti", 0.836, 0.2905, 0.8011], ["O", 0.9063, 0.0889, 0.5859], ["O", 0.7828, 0.4977, 0.762], ["O", 0.9182, 0.0032, 0.7762], ["Ga", 0.2208, 0.7586, 0.2655], ["O", 0.4444, 0.2862, 0.2729], ["O", 0.0841, 0.875, 0.3757], ["Ga", 0.9848, 0.3878, 0.4729], ["O", 0.983, 0.1426, 0.6943], ["Ti", 0.3652, 0.0483, 0.4502], ["O", 0.1147, 0.3476, 0.7511], ["O", 0.4218, 0.77, 0.7012], ["Ga", 0.2116, 0.1845, 0.5113], ["Ti", 0.8003, 0.0282, 0.7329], ["O", 0.8554, 0.4347, 0.5538], ["O", 0.2886, 0.6758, 0.2363], ["O", 0.5178, 0.1426, 0.6017], ["Ti", 0.2064, 0.4431, 0.5758], ["O", 0.6638, 0.5967, 0.2938], ["Ti", 0.9088, 0.0541, 0.8477], ["O", 0.6417, 0.1242, 0.4085], ["Ti", 0.9045, 0.1914, 0.6342], ["Ti", 0.5114, 0.0989, 0.7887], ["O", 0.9963, 0.6645, 0.5807], ["O", 0.6671, 0.6474, 0.7032], ["Ti", 0.6362, 0.6476, 0.7806], ["O", 0.8967, 0.8237, 0.5948], ["O", 0.8908, 0.2321, 0.5047], ["Ti", 0.2964, 0.1129, 0.7448], ["O", 0.1287, 0.0362, 0.7658], ["O", 0.3395, 0.1755, 0.555], ["Ga", 0.1051, 0.3734, 0.8257], ["Ti", 0.6618, 0.2784, 0.4192], ["O", 0.0701, 0.205, 0.8334], ["O", 0.5855, 0.9713, 0.6281], ["O", 0.9914, 0.5153, 0.6645], ["O", 0.6578, 0.7837, 0.2367], ["O", 0.4764, 0.2021, 0.4164], ["O", 0.3465, 0.8912, 0.6136], ["O", 0.5235, 0.3976, 0.7116], ["O", 0.2085, 0.5911, 0.7255], ["O", 0.6889, 0.3163, 0.686], ["O", 0.8485, 0.6023, 0.374], ["O", 0.2236, 0.0639, 0.4534], ["Ga", 0.3847, 0.3811, 0.3029], ["Ti", 0.2287, 0.9271, 0.3428], ["O", 0.5494, 0.7336, 0.619], ["Ga", 0.3571, 0.6464, 0.7717], ["O", 0.8251, 0.0601, 0.4316], ["O", 0.1917, 0.7937, 0.7034], ["O", 0.6274, 0.2603, 0.5016], ["O", 0.683, 0.6238, 0.594], ["O", 0.4897, 0.394, 0.5074], ["O", 0.5582, 0.0151, 0.8335], ["Ti", 0.8377, 0.4576, 0.7006], ["Ga", 0.7521, 0.2349, 0.5331], ["O", 0.6427, 0.0496, 0.5176], ["O", 0.6694, 0.2662, 0.8059], ["O", 0.7693, 0.2144, 0.6056], ["O", 0.0942, 0.4767, 0.5305], ["Ga", 0.4396, 0.4182, 0.4417], ["O", 0.2906, 0.1061, 0.3445], ["O", 0.0632, 0.7857, 0.8039], ["O", 0.9625, 0.3728, 0.8492], ["O", 0.3614, 0.5602, 0.5431], ["O", 0.0432, 0.0656, 0.384], ["Ti", 0.3265, 0.0364, 0.6053], ["O", 0.8063, 0.567, 0.6529], ["Ti", 0.6083, 0.3819, 0.776], ["O", 0.866, 0.8535, 0.4273], ["Ti", 0.3604, 0.4138, 0.6939], ["O", 0.4506, 0.2217, 0.7834], ["O", 0.3838, 0.5317, 0.4301], ["O", 0.1899, 0.3026, 0.5502], ["O", 0.4699, 0.8021, 0.8859], ["Ti", 0.1671, 0.6196, 0.3972], ["Ti", 0.0881, 0.1729, 0.7517], ["O", 0.6344, 0.4007, 0.5932], ["Ti", 0.6232, 0.4979, 0.6551], ["O", 0.6396, 0.9215, 0.7518], ["Ti", 0.4918, 0.9488, 0.5582], ["O", 0.4982, 0.7314, 0.3197], ["O", 0.7721, 0.8977, 0.3261], ["Ti", 0.5824, 0.8513, 0.6712], ["Ga", 0.2089, 0.174, 0.3828], ["Ti", 0.3532, 0.6134, 0.2874], ["O", 0.2997, 0.6891, 0.4411], ["O", 0.655, 0.6608, 0.3899], ["O", 0.54, 0.0763, 0.7199], ["O", 0.4805, 0.4056, 0.3685], ["O", 0.8397, 0.3848, 0.44], ["Ga", 0.875, 0.9858, 0.3813], ["O", 0.7467, 0.9482, 0.8681], ["Ti", 0.8146, 0.7794, 0.6619], ["O", 0.3208, 0.0877, 0.6748], ["O", 0.0949, 0.4302, 0.416], ["O", 0.3134, 0.7535, 0.8089], ["Ti", 0.0248, 0.8208, 0.5629], ["O", 0.9177, 0.372, 0.7396], ["O", 0.3367, 0.9344, 0.3997], ["Ti", 0.5285, 0.6092, 0.5745], ["O", 0.8215, 0.6194, 0.5033], ["O", 0.772, 0.9033, 0.5152], ["Ti", 0.5909, 0.8836, 0.8345], ["O", 0.79, 0.7481, 0.8017], ["O", 0.7639, 0.8999, 0.6764], ["O", 0.0306, 0.351, 0.6228], ["O", 0.3905, 0.5021, 0.2597], ["O", 0.1618, 0.953, 0.5898], ["Ga", 0.9679, 0.8697, 0.7831], ["O", 0.2179, 0.8997, 0.2667], ["O", 0.3262, 0.9929, 0.7843], ["O", 0.1857, 0.7285, 0.3392], ["O", 0.2603, 0.2512, 0.7288], ["Ti", 0.5194, 0.2874, 0.5462], ["Ti", 0.2772, 0.7451, 0.6625], ["Ti", 0.6321, 0.1548, 0.657], ["Ti", 0.431, 0.6846, 0.4759], ["Ga", 0.706, 0.778, 0.4605], ["O", 0.8347, 0.1403, 0.8003], ["O", 0.1996, 0.6077, 0.6159], ["O", 0.9719, 0.938, 0.8614], ["O", 0.7743, 0.1371, 0.6924], ["Ti", 0.8066, 0.5505, 0.5706], ["O", 0.4631, 0.4707, 0.6273], ["Ti", 0.8903, 0.0606, 0.5112], ["O", 0.4507, 0.804, 0.5291], ["O", 0.2308, 0.3114, 0.3396], ["O", 0.5811, 0.8273, 0.4365], ["O", 0.5359, 0.7163, 0.8022], ["O", 0.2613, 0.5133, 0.8353], ["O", 0.3933, 0.0002, 0.517], ["Ti", 0.4772, 0.2163, 0.3301], ["O", 0.0392, 0.0596, 0.4979], ["Ti", 0.0399, 0.9288, 0.4389], ["Ga", 0.226, 0.8195, 0.7769], ["O", 0.9339, 0.8234, 0.7087], ["O", 0.574, 0.6557, 0.5003], ["H", 0.537, 0.0608, 0.3338], ["H", 0.6496, 0.5764, 0.2554], ["H", 0.7443, 0.8512, 0.2324], ["H", 0.6083, 0.8249, 0.2329], ["H", 0.004, 0.6961, 0.8048], ["H", 0.3913, 0.7845, 0.8656], ["H", 0.9112, 0.8651, 0.8822], ["H", 0.2658, 0.5642, 0.8664]]}, "definitions": "The barrier for holes is the channel's valence edge less the insulator's, and that for electrons is the insulator's conduction edge less the channel's. By our own rule, the glass's valence edge passes over one filled level for every 20 anions, which in oxides usually puts it 0.2 to 0.7 eV under the highest, and with nitrogen can put it further. Its conduction edge passes over up to as many empty levels that are spread over fewer than ten atoms.", "run_times": ["r²SCAN and HSE06 on the channel in our DFT code, 2 runs (3 to 12 atoms): 17 to 235 s each on 16 vCPUs (AMD EPYC, Intel Xeon).", "melt, quench and vibrations of the glass with PET-MAD, 6 runs (114 atoms): 1,503 to 3,183 s each on 4 vCPUs (AMD EPYC, Intel Xeon).", "r²SCAN relaxation of the glass in our DFT code, 6 runs (114 atoms): 190 to 636 s each on 16 vCPUs (AMD EPYC).", "levels of the glass in our DFT code, once with HSE06 and twice with dielectric-dependent PBE0, 6 runs (114 atoms): 344 to 808 s each on 16 vCPUs (AMD EPYC).", "melt and quench of the film with PET-MAD, 16 runs (163 atoms): 2,691 to 2,985 s each on 4 vCPUs (AMD EPYC).", "relaxation of the sheet on the film with PET-MAD and D3, 16 runs (199 atoms): 531 to 1,310 s each on 4 vCPUs (AMD EPYC, Intel Xeon).", "r²SCAN+rVV10 relaxation of the stack in our DFT code, 16 runs (199 atoms): 141 to 781 s each on 16 vCPUs (AMD EPYC, Intel Xeon)."]}